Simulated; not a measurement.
{"formula": "Ba9SrTi10O30", "space_group": "P4", "property": "relaxed structure and ground state", "method": {"name": "HSEsol", "program": "dft", "in_general": "The crystal is relaxed with density functional theory in a plane-wave PAW code, using HSEsol, a hybrid of PBEsol with a quarter of exact exchange at short range, with spin. DFT starts from a learned potential's guess (PET-MAD or PET-OMat) where that lies near the starting structure, and from the starting structure too where the guess goes far. A few collinear magnetic orders are tried wherever a moment survives, and the relaxation keeps the starting symmetry unless such an order lowers it. All this is at 0 K, for perfectly ordered crystals, without zero-point energy, spin–orbit coupling, a Hubbard U or long-range dispersion forces. Here r²SCAN relaxes each crystal first and searches its magnetic orders. HSEsol then relaxes it again on a coarser k-mesh, and its energy is corrected to the usual mesh by the change that r²SCAN shows between the two. In HSE06, where we tested it, that leaves an error of about 2 meV per atom in an insulator, and up to 20 in a metal. Where both functionals give a crystal no moments and a gap of over 0.15 eV, and r²SCAN shows that the coarser mesh displaces its structure, that is corrected in the same way.", "caveats": ["HSEsol keeps HSE06's screening length, which HSE06's authors chose partly by its agreement with 13 solids' measured band gaps, and this crystal may have been among them.", "The real crystal has Ba and Sr at random. This is an ordered model of it, in a supercell of ten formula units."]}, "values": {"volume_Å3_per_atom": 12.36, "density_g_per_cm3": 6.13, "formation_energy_eV_per_atom": -3.349, "band_gap_eV": 3.34, "magnetic_order": "none"}, "structure": {"cell": {"a": 8.776, "c": 8.021}, "sites": [["Ba", "1a", 0, 0, 0], ["Ba", "4d", 0.1995, 0.4007, -0.0005], ["Ba", "4d", 0.1997, 0.4004, 0.4999], ["Sr", "1a", 0, 0, 0.4934], ["Ti", "1b", 0.5, 0.5, 0.2421], ["Ti", "1b", 0.5, 0.5, 0.7416], ["Ti", "4d", 0.0998, 0.7012, 0.2432], ["Ti", "4d", 0.0994, 0.702, 0.7403], ["O", "1b", 0.5, 0.5, 0.0146], ["O", "1b", 0.5, 0.5, 0.5145], ["O", "2c", 0, 0.5, 0.2596], ["O", "2c", 0, 0.5, 0.7565], ["O", "4d", 0.0986, 0.1976, 0.2621], ["O", "4d", 0.0991, 0.1987, 0.7571], ["O", "4d", 0.0996, 0.7012, 0.0156], ["O", "4d", 0.0989, 0.7046, 0.5137], ["O", "4d", 0.3003, 0.6011, 0.2589], ["O", "4d", 0.3, 0.601, 0.7578]], "relaxed_in": "HSEsol", "starting_structure": "a guess, made by putting Sr on some of the Ba sites of a supercell of BaTiO3", "before_relaxation": {"space_group": "P4", "cell": {"a": 8.901, "c": 8.027}, "sites": [["Ba", "1a", 0, 0, 0], ["Ba", "4d", 0.2, 0.4, 0], ["Ba", "4d", 0.2, 0.4, 0.5], ["Sr", "1a", 0, 0, 0.5], ["Ti", "1b", 0.5, 0.5, 0.239], ["Ti", "1b", 0.5, 0.5, 0.739], ["Ti", "4d", 0.1, 0.7, 0.239], ["Ti", "4d", 0.1, 0.7, 0.739], ["O", "1b", 0.5, 0.5, 0.0105], ["O", "1b", 0.5, 0.5, 0.5105], ["O", "2c", 0, 0.5, 0.256], ["O", "2c", 0, 0.5, 0.756], ["O", "4d", 0.1, 0.2, 0.256], ["O", "4d", 0.1, 0.2, 0.756], ["O", "4d", 0.1, 0.7, 0.0105], ["O", "4d", 0.1, 0.7, 0.5105], ["O", "4d", 0.3, 0.6, 0.256], ["O", "4d", 0.3, 0.6, 0.756]]}}, "notes_on_the_results": {"notes": ["Relaxed Ba₉SrTi₁₀O₃₀: space group P4, 50 atoms in the primitive cell, 12.36 Å³ per atom, 6.13 g/cm³", "Neighbours: Ba1, Ba2 and Ba3 have 12 O at 2.75 to 2.90 Å [BaO₁₂ cuboctahedron]. Sr has 12 O (4 at 2.68, 4 at 2.74 and 4 at 2.88 Å) [SrO₁₂ cuboctahedron]. Ti1, Ti2, Ti3 and Ti4 have 6 O at 1.82 to 2.21 Å [TiO₆ octahedron, uneven bonds, angles 85 to 95°]. O1, O2 and O7 have 2 Ti (1 at 1.82 to 1.83 and 1 at 2.18 to 2.21 Å) (180° apart) and 4 Ba at 2.77 to 2.79 Å. O3, O4, O9 and O10 have 2 Ti at 1.97 to 1.98 Å (172° apart) and 4 Ba at 2.75 to 2.86 Å. O5 and O6 have 2 Ti at 1.95 to 1.96 Å (171 to 172° apart), 1 Sr at 2.68 to 2.88 Å and 3 Ba at 2.76 to 2.90 Å. O8 has 2 Ti at 1.82 and 2.17 Å (178° apart), 1 Sr at 2.74 Å and 3 Ba (2 at 2.78 and 1 at 2.81 Å). The shortest Ba–Ti distance is 3.38 Å, Sr–Ti 3.39 Å, Ti–Ti 3.90 Å, Ba–Ba 3.91 Å and Ba–Sr 3.93 Å.", "Formation energy: −3.349 eV per atom, from bcc Ba (space group Im-3m), fcc Sr (space group Fm-3m, ferromagnetic in the lowest state that our search found in HSEsol, unlike the real metal), ω-Ti (space group P6/mmm, ferrimagnetic in the lowest state that our search found in HSEsol, unlike the real metal; HSEsol puts this form 27 meV per atom lower than hcp Ti) and O₂ molecules.", "Magnetism: no moments.", "r²SCAN had relaxed the crystal to 12.87 Å³ per atom.", "Band gap (HSEsol): 3.34 eV. Whether it is direct is left open, since the calculated cell is nearly 10 copies of a smaller one, whose bands it folds together. On this structure r²SCAN's gap is 2.31 eV."]}, "run_times": {"this_calculation": ["The learned potential PET-MAD, first guess at the structure, which DFT may not use (50 atoms): 13 s on 4 vCPUs (AMD EPYC).", "r²SCAN single point, 4 runs (50 atoms): from 22 s (3×3×3 k-mesh) to 43 s (3×3×3 k-mesh, spin-polarised) on 16 vCPUs (AMD EPYC), summing to 2.2 min.", "r²SCAN relaxation (50 atoms, 3×3×3 k-mesh, 7 steps): 86 s on 16 vCPUs (AMD EPYC).", "HSEsol relaxation (50 atoms, 3×3×3 k-mesh, 8 steps): 19 min on 32 vCPUs (AMD EPYC).", "r²SCAN single point with band energies, 6 runs (50 atoms, 3×3×3 k-mesh): from 27 s (bands at 11 k-points) to 48 s (bands at 31 k-points) on 16 vCPUs (AMD EPYC), summing to 3.8 min.", "HSEsol single point with band energies (50 atoms, 3×3×3 k-mesh, bands at 6 k-points): 4.8 min on 32 vCPUs (AMD EPYC).", "Together these used 14 vCPU-hours."]}}